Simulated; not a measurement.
{"formula": "NpPuO5", "space_group": "C2/c", "property": "Mössbauer parameters", "of": {"nucleus": "237Np"}, "method": {"name": "r²SCAN", "program": "dft", "known_error": "In our tests its isomer shifts missed 6 measured ones by 6 mm/s on average, of a range of 92."}, "notes": ["The parameters are for atoms at rest. They are calculated with harder PAW data than usual. Velocities are for the γ ray of 59.54 keV. They are calculated without the U, on the structure and in the magnetic order that r²SCAN+U gave. The coupling is eQVzz, for the ground level's tabulated quadrupole moment Q of +3886 mb (Stone, IAEA, INDC(NDS)-0833, 2021).", "The isomer shift is against NpAl₂, from the density at the nucleus by a straight line that is fitted to the measured shifts of 6 sites. So few sites, of which only one is in a metal, make the known error itself unsure. The one of Np(VI) was missed by 16 mm/s when it was left out of the fit. We haven't compared this nucleus's calculated couplings with measured ones.", "Spin–orbit coupling is left out, which can move the gradients at and beside Np and Pu. In our tests it moved some heavy elements' by next to nothing, and Bi's in Bi₂Se₃ by over half.", "The gradients are those of the magnetic state, whose order, uneven filling of the orbitals or slight distortion can give a site a gradient or an asymmetry that the structure's symmetry forbids.", "The remaining notes are on the crystal's structure and ground state.", "The ground state's moments on neptunium and plutonium are the spins alone, without the orbital moments that spin–orbit coupling brings. The real moments on neptunium and plutonium, and their order, may be quite different, or they may vanish.", "r²SCAN+U can choose the wrong magnetic order, or give one to a crystal that really has none."], "caution": "The crystal's structure or ground state is in some doubt; see the notes after the results.", "values": {"sites": {"Np": {"isomer_shift_mm_per_s": -25, "quadrupole_coupling_mm_per_s": null}}}, "structure": {"cell": {"a": 9.275, "b": 6.588, "c": 8.176, "beta": 115.54}, "sites": [["Np", "4e", 0, 0.458, 0.25], ["Pu", "4a", 0, 0, 0], ["O", "4e", 0, 0.0983, 0.25], ["O", "8f", 0.0128, 0.2941, 0.9698], ["O", "8f", 0.2225, 0.4634, 0.3526]], "relaxed_in": "r²SCAN+U (U = 1 eV on Np and 1 eV on Pu)", "starting_structure": "a calculated one from the Alexandria database"}, "ground_state": {"method": "r²SCAN+U", "program": "dft", "energy_above_hull_meV_per_atom": 66, "magnetic_order": "ferromagnetic", "kind_of_order_is_decided_in_this_method": false}, "notes_on_the_results": {"notes": ["At Np the calculation gives a quadrupole coupling eQVzz of +74.49 mm/s, from Vzz = +38.1 towards a neighbouring O and η = 0.28, with Vzz in 10²¹ V/m².", "No quadrupole coupling is given as a value, since the f shell may be partly filled, and this calculation can't be relied on for which of its orbitals are filled.", "No hyperfine field is given, since at Np it usually comes mostly from the 5f electrons' orbital moment, which needs spin–orbit coupling.", "The remaining notes are on the crystal's structure and ground state.", "The magnetic order is undecided, since the lowest states are too close to rank with confidence.", "The gap depends on the order: in r²SCAN+U and on the same k-points, another state, with opposed spins and no net moment, has a gap that is 0.11 eV wider.", "The electrons with a U may settle in several states, and this is the lowest that a search found in this cell."]}, "run_times": {"this_property": ["r²SCAN single point (14 atoms, 48 k-points, spin-polarised): 87 s on 4 vCPUs (Intel Xeon).", "r²SCAN single point (14 atoms, 192 k-points, spin-polarised): 70 s on 16 vCPUs (Intel Xeon).", "r²SCAN single point with electric field gradients (14 atoms, 192 k-points, spin-polarised, 800 eV cutoff): 86 s on 16 vCPUs (AMD EPYC).", "Together these used 47 vCPU-minutes."]}}